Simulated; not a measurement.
{"formula": "La3AlVSe7", "space_group": "P6_3", "property": "magnetocrystalline anisotropy and orbital moments", "method": {"name": "r²SCAN with spin–orbit coupling, in the projected form, by second variation, without the spins' canting", "program": "dft", "known_error": "On insulators with first-row d³ or high-spin d⁵ ions in our tests, it missed the measured anisotropy by up to 0.35 meV per magnetic atom. On eight of those in the DFT code, second variation missed by up to 0.13 meV, which was half of that crystal's measured value, and gave the wrong sign for one with a tiny anisotropy. r²SCAN has no unique form for spins that can tilt. On 60 random magnets with small cells, in the DFT code but with older PAW data and coarser k-meshes, the spin–orbit part in its multicollinear form, which we trust less, differed from the projected form's by a median of 21%, and had the other sign for 6."}, "notes": ["These values belong to the calculated collinear order, which may well not be the real one, and another order would have others.", "The anisotropy is for 0 K, and includes the dipolar energy. We haven't tested the orbital moments against measurements.", "The remaining notes are on the crystal's structure and ground state.", "Without a U, the gap in r²SCAN+rVV10 of a compound with moments on an open d shell can be several times too narrow.", "r²SCAN+rVV10 can choose the wrong magnetic order, or give one to a crystal that really has none."], "caution": "Some of these results are doubtful; see the notes after them.", "values": {"anisotropy_constant_MJ_per_m3": -0.044, "anisotropy_energy_meV_per_magnetic_atom": -0.083, "easy_plane_at_right_angles_to": "c", "direction_is_clear_of_the_known_error": false, "orbital_moments_μB": {"spins along c": {"V": -0.009}, "spins along a": {"V": -0.009}}}, "structure": {"cell": {"a": 10.468, "c": 6.445}, "sites": [["La", "6c", 0.1544, 0.3759, 0], ["Al", "2b", "1/3", "2/3", 0.4177], ["V", "2a", 0, 0, 0.315], ["Se", "2b", "1/3", "2/3", 0.7826], ["Se", "6c", 0.098, 0.2341, 0.5666], ["Se", "6c", 0.0915, 0.5684, 0.2777]], "relaxed_in": "r²SCAN+rVV10", "starting_structure": "a guess, made by putting other elements into another crystal's structure, and relaxing or resizing it with learned potentials"}, "ground_state": {"method": "r²SCAN+rVV10", "program": "dft", "energy_above_hull_meV_per_atom": 0, "magnetic_order": "antiferromagnetic"}, "notes_on_the_results": {"notes": ["In the calculated order, spins are opposed in all of the V–V pairs at 3.22 Å. The real crystal's pattern can be another.", "Spin–orbit coupling is added to the collinear state by second variation. In r²SCAN the spin moments within atomic spheres are V ±2.36 μB. Without spin–orbit coupling, and on a rough k-mesh, the gap is about 1.6 eV.", "The spins come out lying in the plane at right angles to c. Along c they cost 0.083 meV per magnetic atom more, so K = −0.044 MJ/m³, to within about 0.001 from the k-points and their smearing. In our tests on insulators semilocal functionals have missed by as much as this K, so which direction is easiest is in some doubt.", "In meV per magnetic atom, the energy along a less that along c is made of −0.053 from spin–orbit coupling in second variation and −0.031 from the dipolar fields between the atoms (without a sample's shape). Half the change in each element's spin–orbit energy is La −0.001, Al +0.000, V −0.022, Se −0.029. That splits what two elements cause together equally between them, and would add up to the first part if second order were exact.", "Orbital moments are means over a site's atoms, projected on orthogonalised (Löwdin) atomic orbitals, in second variation, and positive where parallel to the atom's spin.", "The dipolar part is summed over the spin density of the run without spin–orbit coupling. It leaves out each atom's field on itself, taking an atom to be all the points that lie nearest to it. With touching spheres as the atoms, it would be −0.033 meV per magnetic atom, in place of −0.031.", "In its projected form, r²SCAN sees the spin density only along the direction that is being tested, so a tilt of the spins away from that direction has no exchange field. Symmetry lets the spins cant when they lie along some of these directions. The projected form leaves out the energy of that canting, which can exceed the whole anisotropy, and reverse its sign. Second variation in the multicollinear form, which includes canting but can also give an ion a false anisotropy, above all one of spin ½, would make the whole energy along a less that along c −0.080 meV per magnetic atom, in place of −0.083.", "The finest k-mesh has 288 points, with a smearing of 0.05 eV. The directions are compared by their free energies at that smearing. The PAW data and the cutoff, of 495 eV, are the defaults of the DFT code."]}, "run_times": {"this_property": ["r²SCAN single point (24 atoms, 36 k-points, spin-polarised): 80 s on 8 vCPUs (Intel Xeon).", "NumPy and SciPy, dipolar sum over the spin density: 24 s on 8 vCPUs (Intel Xeon).", "r²SCAN single point with force-theorem magnetic anisotropy, continued from the converged state, 2 runs (24 atoms, 36 k-points, 288-point k-mesh for the non-self-consistent bands, spin-polarised): 13 to 17 min each on 8 vCPUs (Intel Xeon).", "Together these used 4.2 vCPU-hours."]}}